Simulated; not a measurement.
{"formula": "La3Pd5Al6", "space_group": "Pmmn", "property": "electric field gradients and quadrupole couplings", "method": {"name": "r²SCAN", "program": "our DFT code", "known_error": "In our tests on 74 crystals, 83 quadrupole couplings of various elements lay typically 10% from the measured ones, and within 25% four times in five, though small ones can be far off."}, "notes": ["The gradients are for atoms at rest. Vzz is the tensor's principal value of largest size. A coupling is the size of eQVzz/h, for the isotope's tabulated quadrupole moment Q (Stone, IAEA, INDC(NDS)-0833, 2021). A site's number counts its element's sites in the structure's order."], "caution": "Some of these results are doubtful; see the notes after them.", "structure": {"origin_choice": 2, "cell": {"a": 4.355, "b": 12.981, "c": 9.707}, "sites": [["La", "2a", 0.25, 0.25, 0.234], ["La", "4e", 0.25, 0.5563, 0.2557], ["Pd", "2a", 0.25, 0.25, 0.6954], ["Pd", "4e", 0.25, 0.1373, 0.9604], ["Pd", "4e", 0.25, 0.5909, 0.6312], ["Al", "2b", 0.25, 0.75, 0.0663], ["Al", "2b", 0.25, 0.75, 0.4715], ["Al", "4e", 0.25, 0.1009, 0.5128], ["Al", "4e", 0.25, 0.5653, 0.9215]], "relaxed_in": "r²SCAN", "starting_structure": "a calculated one from the Alexandria database"}, "values": {"sites": {"La1": {"Vzz_1e21_V_per_m2": -4.18, "asymmetry": 0.35, "isotope": "139La", "quadrupole_coupling_size_MHz": 20.8, "highest_NQR_line_MHz": 4.41}, "La2": {"Vzz_1e21_V_per_m2": -9.32, "asymmetry": 0.86, "isotope": "139La", "quadrupole_coupling_size_MHz": 46.4, "highest_NQR_line_MHz": 9.15}, "Pd1": {"Vzz_1e21_V_per_m2": 1.51, "asymmetry": 0.6, "isotope": "105Pd", "quadrupole_coupling_size_MHz": 24.0, "highest_NQR_line_MHz": 6.79}, "Pd2": {"Vzz_1e21_V_per_m2": 13.2, "asymmetry": 0.14, "isotope": "105Pd", "quadrupole_coupling_size_MHz": 210, "highest_NQR_line_MHz": 62.9}, "Pd3": {"Vzz_1e21_V_per_m2": 5.17, "asymmetry": 0.78, "isotope": "105Pd", "quadrupole_coupling_size_MHz": 82.5, "highest_NQR_line_MHz": 22.6}, "Al1": {"Vzz_1e21_V_per_m2": 3.27, "asymmetry": 0.46, "Vzz_axis": "along c", "isotope": "27Al", "quadrupole_coupling_size_MHz": 11.6, "highest_NQR_line_MHz": 3.35}, "Al2": {"Vzz_1e21_V_per_m2": 0.81, "asymmetry": 0.26, "Vzz_axis": "along a", "isotope": "27Al", "quadrupole_coupling_size_MHz": 2.87, "highest_NQR_line_MHz": 0.851}, "Al3": {"Vzz_1e21_V_per_m2": 1.93, "asymmetry": 0.6, "Vzz_axis": "at 86° to its shortest bond (to Pd)", "isotope": "27Al", "quadrupole_coupling_size_MHz": 6.84, "highest_NQR_line_MHz": 1.93}, "Al4": {"Vzz_1e21_V_per_m2": -1.32, "asymmetry": 0.53, "Vzz_axis": "at 56° to its shortest bond (to Pd)", "isotope": "27Al", "quadrupole_coupling_size_MHz": 4.67, "highest_NQR_line_MHz": 1.34}}}, "ground_state": {"method": "r²SCAN", "program": "our DFT code", "energy_above_hull_meV_per_atom": 55, "magnetic_order": "none"}, "notes_on_the_results": {"notes": ["By Löwdin's projections, Al1's p orbital along the axis of Vzz holds 0.66 electrons, and the two across it 0.81 each on average; Al3's p orbital along the axis of Vzz holds 0.65 electrons, and the two across it 0.76 each on average; Al4's p orbital along the axis of Vzz holds 0.80 electrons, and the two across it 0.73 each on average. These counts move charge from anions to cations, so they compare only between sites with like neighbours, and to about 0.03 electron. In our tests an imbalance of under 0.2 electron followed the gradient poorly.", "The gradient at Pd1, Pd2 and Pd3 is what is left of large parts that cancel. In our repeats of gradients over 0.3 × 10²¹ V/m² that passed our other checks, our DFT code's and VASP's sizes differed by over a quarter at 3 of 36 sites of Pd and 12 of 55 of Pt.", "At La1, La2, Pd1, Pd2 and Pd3, a coarser mesh of k-points may change the gradient by up to a quarter, or by 0.04 × 10²¹ V/m² where it is small.", "Where the asymmetry is near 1, Vzz's sign and axis say little."]}, "run_times": {"this_property": ["Our DFT code, r²SCAN single point with electric field gradients, 2 runs (28 atoms): 16 s (192 k-points) and 24 s (120 k-points) on 16 vCPUs.", "Our DFT code, r²SCAN single point (28 atoms, 162 k-points): 48 s on 16 vCPUs (Intel Xeon).", "Together these used 23 vCPU-minutes."]}}